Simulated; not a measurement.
{"material": "A free film of non-polar orthorhombic (Pbcn) HfO2 with (100) faces, 8 layers of cations thick, at its crystal's own lattice, bare", "series": ["A free film of HfO2 with faces that come from the fluorite cube's {100}, 8 layers of cations thick, at its crystal's own lattice, bare. What changes is the phase and its face.", "A free film of non-polar orthorhombic (Pbcn) HfO2 with (100) faces, at its crystal's own lattice, bare. What changes is the thickness.", "A free film of a compound in the phase non-polar orthorhombic (Pbcn) with (100) faces, 8 layers of cations thick, at its crystal's own lattice, bare. What changes is the compound."], "method": "Plane-wave PAW DFT in VASP 6.6.1, with static nuclei and a 600 eV cutoff, on a neutral periodic film of Hf16O32 with 14 Å of vacuum and a dipole correction. It was cut from the crystal's r²SCAN+rVV10 structure (indexed on a cell of 4.899, 5.708 and 5.204 Å at 90.0°, 90.0° and 90.0°), with a face of 5.204 × 5.708 Å at 90.0°. Energies are on a 2×2 k-mesh that is shifted off Γ. Levels are on a 2×2 one with Γ, which can miss a band's edge, and so are HSE06's energies, as differences from r²SCAN+rVV10's. One-shot HSE06 is HSE06's energy and levels on r²SCAN+rVV10's orbitals, without self-consistency. There is no vibrational energy, substrate or electrode. The learned potential PET-MAD, with an electrostatic term of ours, relaxed 164 arrangements of a face on 1 cut between the layers of cations, with the inside held, and then 10 whole films. It also relaxed 15 starts made from the forms that like films take at another thickness or strain, in a smaller cell or in a like compound. With steps from PET-MAD, r²SCAN+rVV10 relaxed 1 structure. No larger cell was searched, and no other phase unless this film or a like one fell into it. Every atom was free, with no symmetry. The other functionals' values are single points on that structure and on its crystal's. By our own marks, a film keeps its phase if at most a twentieth of its middle layers' bonds break, as few are new, and as vectors they lie within 0.35 Å of the crystal's on average. A bond that moves by over 1.2 Å counts as broken.", "known_errors": ["r²SCAN+rVV10's bare surface energies, as means over Wulff shapes, against 17 measured on oxides, nearly all by calorimetry on powders: 28% off on average (our mark is 25%), and 7 are too large in size; the changes between them are 79% off (mark 50%), and 37 of 49 go the right way. This missed our marks. The measurements disagree too: monoclinic ZrO2 has 3.45 J/m² by its heat of solution (Radha et al., 2009), and 1.93 by that of adsorbing water (Drazin and Castro, 2015).", "r²SCAN+rVV10's shifts of the outer atoms, against 18 from diffraction on TiO2, Al2O3, MgO and ZnO: 64% off on average (our mark is 40%), and 12 are too large in size; 16 of 18 have the right sign. This missed our marks.", "The crystals' ionisation energies in HSE06, one-shot or self-consistent, against 9 from photoemission on oxides and GaN: 7% off on average (our mark is 10%), and 3 are too large in size; the changes between them are 71% off (mark 50%), and 24 of 27 go the right way. This missed our marks.", "A search with twice the effort, from another seed, found a lower form, by over 0.02 J/m², in 0 of 40 bare films that keep their phase. The largest gain was 0.00 J/m², or 0% of their mean surface energy.", "The records give the forms so found, but a film with no such start may have missed as much.", "In PBEsol, Quantum ESPRESSO's energies for each area differ from VASP's by 1.1% on average, in 82 of our bare films.", "On average over the 348 of our bare HfO2 films that had both, one-shot HSE06 differs from self-consistent HSE06 by 0.3% in the energy for each area, +0.05 eV (+0.6%) in the ionisation energy and +0.13 eV (+2.5%) in the gap.", "Another code, our DFT code, with its own PAW files, puts the polar, antipolar and tetragonal crystals' r²SCAN+rVV10 energies over the monoclinic's within 2.1 meV per cation of VASP's, and within 3.5%."], "thickness_at_the_crystal's_density_nm": 1.96, "r²SCAN+rVV10_phase": "Of the 60 bonds that its middle has as cut, it has broken 0, and it has made 0 new. As vectors they lie 0.02 Å from the crystal's. The coordination there is 5.9. So it keeps its phase.", "energies": {"about": "The film's energy over that of its crystal, for the area of its two faces, so it's their mean.", "surface_energy_J_per_m2": {"r²SCAN+rVV10": 2.347, "r²SCAN": 2.113, "PBEsol": 1.93, "LDA": 2.131, "one-shot HSE06": 1.946, "HSE06": 1.937, "spread_as_percent_of_the_main_value": 18}, "the_compound's_usual_phase": "monoclinic (P2₁/c)", "the_film's_energy_over_that_phase's_crystal_meV_per_cation": {"r²SCAN+rVV10": 664.3, "r²SCAN": 582.4, "PBEsol": 580.4, "LDA": 678.8, "one-shot HSE06": 516.4, "HSE06": 514.6}, "its_own_crystal's_part_of_that_meV_per_cation": {"r²SCAN+rVV10": 120.4, "r²SCAN": 92.7, "PBEsol": 133.1, "LDA": 184.9, "one-shot HSE06": 65.4, "HSE06": 65.5}}, "r²SCAN+rVV10_stress": {"about": "The film's stress beyond its crystal's, as the mean of its two faces. It's positive where a face would shrink, and x is along the cell's first axis.", "surface_stress_N_per_m": {"xx": -3.72, "yy": -0.48, "xy": 0.0}}, "levels_eV": {"the_top's_vacuum_over_the_bottom's": {"r²SCAN+rVV10": 0.0, "r²SCAN": 0.0, "PBEsol": 0.0, "LDA": 0.0, "HSE06": 0.0}, "about_the_edges": "Against the vacuum beside each face. The film's own edges are its last filled and first empty levels, wherever in the film they lie. The crystal's edges are those of the bulk, placed by the mean potential at the middle layers' cations, so they leave out surface states and confinement.", "the_film's_own_edges": {"r²SCAN+rVV10": {"top": {"ionisation_energy": 7.71, "electron_affinity": 3.18}, "bottom": {"ionisation_energy": 7.7, "electron_affinity": 3.18}, "gap": 4.53}, "one-shot HSE06": {"top": {"ionisation_energy": 8.46, "electron_affinity": 2.84}, "bottom": {"ionisation_energy": 8.46, "electron_affinity": 2.84}, "gap": 5.62}, "HSE06": {"top": {"ionisation_energy": 8.45, "electron_affinity": 2.91}, "bottom": {"ionisation_energy": 8.45, "electron_affinity": 2.91}, "gap": 5.54}}, "the_crystal's_edges": {"r²SCAN+rVV10": {"top": {"ionisation_energy": 8.15, "electron_affinity": 2.77}, "bottom": {"ionisation_energy": 8.15, "electron_affinity": 2.76}, "gap": 5.38}, "one-shot HSE06": {"top": {"ionisation_energy": 8.88, "electron_affinity": 2.29}, "bottom": {"ionisation_energy": 8.88, "electron_affinity": 2.29}, "gap": 6.59}, "HSE06": {"top": {"ionisation_energy": 8.88, "electron_affinity": 2.4}, "bottom": {"ionisation_energy": 8.88, "electron_affinity": 2.4}, "gap": 6.48}}}, "r²SCAN+rVV10_structure": {"about": "Coordinations are Hoppe's effective ones, with their weighted bond lengths. An anion's charge is Bader's, with its hydrogens'. A face's anions are those down to 1.2 Å under its outer layer of cations.", "space_group_within_0.05_A": "Pca2_1", "its_cut_leaves_two_like_faces": true, "the_crystal": {"coordination": 5.9, "bond_A": 2.081, "bader_charge_e": 2.67, "anions": ["8 O on 3 cations at 2.09 Å, -1.33 e"]}, "layers_of_cations_from_the_top": {"coordination": [4.7, 5.9, 5.9, 5.9, 5.9, 5.9, 5.9, 4.7], "bond_A": [2.01, 2.081, 2.082, 2.082, 2.082, 2.082, 2.081, 2.01], "bader_charge_e": [2.54, 2.66, 2.67, 2.67, 2.67, 2.67, 2.66, 2.54]}, "spacings_between_them_A": [2.435, 2.458, 2.453, 2.455, 2.453, 2.458, 2.435], "their_changes_from_the_crystal's_percent": [-0.6, 0.3, 0.1, 0.2, 0.1, 0.3, -0.6], "each_face's_anions_and_any_foreign_ones_inside": {"top": ["2 O on 2 cations at 1.96 Å, -1.22 e", "2 O on 3 cations at 2.07 Å, -1.30 e"], "bottom": ["2 O on 2 cations at 1.96 Å, -1.22 e", "2 O on 3 cations at 2.07 Å, -1.30 e"]}, "cell_A": [[5.204, 0.0, 0.0], [0.0, 5.708, 0.0], [0.0, 0.0, 33.3]], "fractional_positions": {"O": "0.5834 0.4041 0.7894; 0.0834 0.5945 0.7894; 0.9300 0.3968 0.7218; 0.4300 0.6016 0.7218; 0.4227 0.0979 0.7193; 0.9226 0.9006 0.7193; 0.0727 0.1058 0.6511; 0.5726 0.8928 0.6511; 0.5748 0.3903 0.6435; 0.0748 0.6083 0.6435; 0.9189 0.3943 0.5772; 0.4189 0.6044 0.5771; 0.9174 0.8941 0.5702; 0.4174 0.1047 0.5702; 0.5713 0.8942 0.5036; 0.0714 0.1046 0.5036; 0.0712 0.6047 0.4964; 0.5713 0.3942 0.4964; 0.4172 0.6049 0.4298; 0.9173 0.3941 0.4298; 0.4186 0.1046 0.4229; 0.9186 0.8945 0.4229; 0.0745 0.1085 0.3565; 0.5745 0.8906 0.3565; 0.5724 0.3931 0.3489; 0.0723 0.6061 0.3489; 0.9223 0.4009 0.2808; 0.4223 0.5982 0.2807; 0.4297 0.1020 0.2782; 0.9297 0.8971 0.2781; 0.0831 0.0950 0.2106; 0.5830 0.9045 0.2106", "Hf": "0.2799 0.3587 0.7575; 0.7799 0.6398 0.7575; 0.2416 0.8274 0.6843; 0.7416 0.1711 0.6843; 0.2459 0.3221 0.6105; 0.7459 0.6766 0.6105; 0.2444 0.8205 0.5369; 0.7444 0.1783 0.5369; 0.2443 0.3206 0.4631; 0.7443 0.6784 0.4631; 0.2457 0.8223 0.3895; 0.7457 0.1768 0.3895; 0.2412 0.3278 0.3157; 0.7412 0.6714 0.3157; 0.2795 0.8591 0.2425; 0.7795 0.1402 0.2425"}}, "run_times": ["a crystal's r²SCAN+rVV10 relaxation in VASP, with steps from PET-MAD, 2 runs (12 atoms): 415 to 473 s each on 16 vCPUs (AMD EPYC).", "a search of the faces with the learned potential PET-MAD, 2 runs (48 atoms): 235 to 337 s each on 16 vCPUs (AMD EPYC, Intel Xeon).", "a film's r²SCAN+rVV10 relaxation in VASP, with steps from PET-MAD (48 atoms): 1,217 s on 16 vCPUs (AMD EPYC).", "relaxations with the learned potential PET-MAD, 2 runs (48 atoms): 71 to 100 s each on 8 vCPUs (AMD EPYC).", "a film's single points in VASP, in r²SCAN+rVV10, r²SCAN, PBEsol and the LDA, with Bader's charges by critic2 (48 atoms): 980 s on 16 vCPUs (AMD EPYC).", "a film's one-shot HSE06 single point in VASP, after one in r²SCAN+rVV10 (48 atoms): 563 s on 16 vCPUs (AMD EPYC).", "a film's HSE06 single point in VASP, after one in r²SCAN+rVV10 (48 atoms): 3,347 s on 32 vCPUs (AMD EPYC).", "a crystal's single points in VASP, in r²SCAN+rVV10, r²SCAN, PBEsol and the LDA, with Bader's charges by critic2 (12 atoms): 166 s on 8 vCPUs (AMD EPYC).", "a crystal's one-shot HSE06 single point in VASP, after one in r²SCAN+rVV10, 3 runs (12 atoms): 105 to 192 s each on 8 vCPUs (AMD EPYC).", "a crystal's HSE06 single point in VASP, after one in r²SCAN+rVV10 (12 atoms): 637 s on 16 vCPUs (AMD EPYC).", "a crystal's single points in VASP, in r²SCAN+rVV10, r²SCAN, PBEsol and the LDA, with Bader's charges by critic2, 2 runs (12 atoms): 176 to 228 s each on 16 vCPUs (AMD EPYC).", "a crystal's HSE06 single point in VASP, after one in r²SCAN+rVV10, 2 runs (12 atoms): 583 to 905 s each on 32 vCPUs (AMD EPYC)."]}